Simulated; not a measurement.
{"title": "Mo dissolved in NbSi₂", "series": ["Guests in NbSi₂, between the sites", "Guests in NbSi₂, on the Nb site", "Guests in NbSi₂, on the Si site", "Mo in silicides, between the sites", "Mo in silicides, on a metal's site", "Mo in silicides, on a non-metal's site"], "method": "Plane-wave PAW DFT in our DFT code, in a neutral periodic cell of the ideal crystal, of fixed size, at 0 K, with no zero-point energy or spin–orbit coupling. The learned potential PET-OMat-S 1.0 proposed starting structures, and gives none of the values. r²SCAN relaxed them with quicker settings: a 2×2×2 k-mesh, a smearing of 0.2 eV, coarser grids, larger cores for a host's late metals, and plane waves that fade out around 390 eV. r²SCAN's energies are single points at those structures, on a 5×5×5 mesh (interpolated from a coarser one) with that cutoff at 450 eV and a search for lower electronic and magnetic states, and are extrapolated from a smearing of 0.1 eV to none. PBEsol, RPBE and optB86b-vdW gave single points on the coarse mesh, with spin only where r²SCAN has moments and with those structures stretched to each one's own lattice, and take r²SCAN's correction for the mesh.", "definitions": "A solution energy is that of putting one guest atom in the crystal, and is positive where that costs energy. The guest comes from body-centred cubic Mo. A removed host atom goes to a reservoir at either of two limits. Each is where the host meets that pure element (body-centred cubic Nb; diamond-cubic Si) or, if that comes first, where the other element's vacancies cost nothing. Each method has its own limits, which are named as in r²SCAN. These are outer bounds, which ignore antisites, the host's other compounds and any that the guest would form. A relaxation volume is by how much the defect would swell the crystal at a fixed shape (which the bulk modulus also assumes), from the cell's pressure. The strain energy is roughly what that swelling would take off the solution energy, and hasn't been taken off. A route's highest saddle includes the making of any vacancy, and so is its activation energy in equilibrium, along its easiest direction. Routes and sites that aren't listed aren't compared, and may be lower.", "known_errors": "These solution energies haven't been checked against measurements. Interstitials' barriers in compounds haven't been checked against measurements. In compounds, activation energies were on average 51% off the measured ones, and 9 of 10 were too high. That misses our mark for the values. In tests, a final mesh 1.6 times as dense moved 9 solution energies by 0.03 eV on average (0.9% of their size, and 0.06 eV at most). Cells of twice the size moved 15 solution energies by 0.05 eV on average (1.4% of their size, and 0.19 eV at most). VASP in our DFT code's place moved 9 solution energies by 0.01 eV on average (0.3% of their size, and 0.03 eV at most).", "doubts": ["Some of these results are doubtful; see the notes after them."], "host": {"name": "NbSi₂", "structure": "CrSi₂ type", "space_group": "P6_222 (180)", "r²SCAN lattice constants, Å": [4.795, 4.795, 6.582], "r²SCAN bulk modulus, GPa": 185, "supercell": "162 sites, at least 13.16 Å from their images", "formation energy, eV per atom": {"r²SCAN": -0.54, "PBEsol": -0.66, "RPBE": -0.53, "optB86b-vdW": -0.53}, "r²SCAN mean Bader charges, e": {"Nb": 0.9, "Si": -0.45}, "r²SCAN chemical potentials, in eV from the pure elements'": {"Nb-rich": {"Nb": 0.0, "Si": -0.8}, "Si-rich": {"Nb": -1.61, "Si": 0.0}}}, "sites": {"on the Nb site": {"solution energy, eV": {"against pure Nb": {"r²SCAN": 0.42, "PBEsol": 0.36, "RPBE": 0.38, "optB86b-vdW": 0.4}, "Nb-rich": {"r²SCAN": 0.42, "PBEsol": 0.36, "RPBE": 0.38, "optB86b-vdW": 0.4}, "Si-rich": {"r²SCAN": -1.19, "PBEsol": -1.62, "RPBE": -1.2, "optB86b-vdW": -1.2}}, "agreement": "r²SCAN, PBEsol, RPBE and optB86b-vdW put its value against pure Nb from 0.36 to 0.42 eV, a spread of 14% of r²SCAN's value.", "in r²SCAN": {"guest's nearest atoms' distances, Å": {"Si": [2.59, 2.59, 2.59, 2.59, 2.71, 2.71, 2.71, 2.71, 2.82, 2.82], "Nb": [3.26, 3.26, 3.26, 3.26]}, "guest's Bader charge, e": 0.27, "guest's Bader volume, Å³": 15.1, "guest's moment, μB": 0.0, "relaxation volume, Å³": -3.8, "those distances in the perfect crystal, Å": {"Si": [2.61, 2.61, 2.61, 2.61, 2.74, 2.74, 2.74, 2.74, 2.84, 2.84], "Nb": [3.25, 3.25, 3.25, 3.25]}, "guest's distance from the site, Å": 0.0, "largest move of a host atom, Å": 0.03, "strain energy of the fixed cell, eV": 0.0, "atoms around the guest (x y z from it, Å)": "Si -1.24 -0.64 2.18; Si 1.24 0.64 2.18; Si -1.24 0.64 -2.18; Si 1.24 -0.64 -2.18; Si -2.38 1.31 0.01; Si 2.38 -1.31 0.01; Si -2.38 -1.31 -0.01; Si 2.38 1.31 -0.01; Si 0.00 -2.82 0.00; Si 0.00 2.82 0.00; Nb -1.21 2.08 2.20; Nb 1.21 -2.08 2.20; Nb -1.21 -2.08 -2.20; Nb 1.21 2.08 -2.20"}}, "on the Si site": {"solution energy, eV": {"against pure Si": {"r²SCAN": 2.49, "PBEsol": 2.62, "RPBE": 2.34, "optB86b-vdW": 2.38}, "Nb-rich": {"r²SCAN": 1.69, "PBEsol": 1.63, "RPBE": 1.55, "optB86b-vdW": 1.59}, "Si-rich": {"r²SCAN": 2.49, "PBEsol": 2.62, "RPBE": 2.34, "optB86b-vdW": 2.38}}, "agreement": "r²SCAN, PBEsol, RPBE and optB86b-vdW put its value against pure Si from 2.34 to 2.62 eV, a spread of 11% of r²SCAN's value.", "in r²SCAN": {"guest's nearest atoms' distances, Å": {"Si": [2.63, 2.63, 2.72, 2.73, 2.78, 3.2, 3.2, 3.24, 3.25], "Nb": [2.66, 2.66, 2.69, 2.81, 2.82]}, "guest's Bader charge, e": 0.08, "guest's Bader volume, Å³": 15.5, "guest's moment, μB": 0.0, "relaxation volume, Å³": 5.8, "those distances in the perfect crystal, Å": {"Si": [2.56, 2.56, 2.63, 2.84, 2.84, 3.16, 3.16], "Nb": [2.61, 2.61, 2.74, 2.74, 2.84]}, "guest's distance from the site, Å": 0.17, "largest move of a host atom, Å": 0.1, "strain energy of the fixed cell, eV": 0.01, "atoms around the guest (x y z from it, Å)": "Si -1.29 0.58 2.22; Si -0.15 -1.40 -2.22; Nb 1.13 -0.75 2.28; Nb -0.09 1.36 -2.29; Nb 2.33 1.35 0.00; Si 2.34 -1.39 0.01; Si -0.04 2.73 -0.01; Si -2.41 -1.39 0.00; Nb -0.08 -2.81 -0.03; Nb -2.48 1.34 0.02; Si 2.32 -0.08 -2.20; Si 1.08 2.06 2.20; Si -1.28 -2.03 2.17; Si -2.41 -0.09 -2.18"}}, "added, as an interstitial": {"solution energy, eV": {"r²SCAN": 4.62, "PBEsol": 4.74, "RPBE": 4.42, "optB86b-vdW": 4.45}, "agreement": "r²SCAN, PBEsol, RPBE and optB86b-vdW put it from 4.42 to 4.74 eV, a spread of 7% of r²SCAN's value.", "in r²SCAN": {"form": "The guest lies off the sites, 1.28 Å from the nearest. Empty or shared sites: Si (1.3 Å from the guest), Si (1.3 Å from the guest). An atom of Si (2.3 Å from the guest) lies off the sites, 2.27 Å from an atom of Si. An atom of Si (2.3 Å from the guest) lies off the sites, 2.27 Å from an atom of Si.", "guest's nearest atoms' distances, Å": {"Si": [2.34, 2.34, 2.69, 2.69, 2.73, 2.73], "Nb": [2.56, 2.56]}, "guest's Bader charge, e": -0.14, "guest's Bader volume, Å³": 15.8, "guest's moment, μB": 0.0, "relaxation volume, Å³": 20.0, "atoms around the guest (x y z from it, Å)": "Si -1.37 0.86 -1.69; Si 1.43 -0.75 1.70; Nb -1.93 1.23 1.15; Nb 2.03 -1.05 -1.15; Si 1.77 1.69 -1.12; Si 0.58 2.38 1.12; Si -0.62 -2.41 -1.12; Si -1.78 -1.74 1.12; Nb 0.66 -3.08 1.09; Nb -3.00 -0.96 -1.09; Nb -0.58 3.16 -1.09; Nb 3.03 1.08 1.09; Nb -0.54 -0.96 -3.29; Nb -0.56 -0.95 3.29", "strain energy of the fixed cell, eV": 0.1}}}, "compared": {"Nb-rich": {"lowest of these sites": {"r²SCAN": "Nb site", "PBEsol": "Nb site", "RPBE": "Nb site", "optB86b-vdW": "Nb site"}, "each route's highest saddle over the guest on its lowest site, eV": {"as an interstitial": {"r²SCAN": 5.07, "PBEsol": 5.19, "RPBE": 4.87, "optB86b-vdW": 4.93}, "by Nb vacancies": {"r²SCAN": 8.95, "PBEsol": 8.81, "RPBE": 8.29, "optB86b-vdW": 8.45}}, "lowest of these routes": {"r²SCAN": "as an interstitial", "PBEsol": "as an interstitial", "RPBE": "as an interstitial", "optB86b-vdW": "as an interstitial"}}, "Si-rich": {"lowest of these sites": {"r²SCAN": "Nb site", "PBEsol": "Nb site", "RPBE": "Nb site", "optB86b-vdW": "Nb site"}, "each route's highest saddle over the guest on its lowest site, eV": {"as an interstitial": {"r²SCAN": 6.67, "PBEsol": 7.16, "RPBE": 6.45, "optB86b-vdW": 6.53}, "by Nb vacancies": {"r²SCAN": 7.35, "PBEsol": 6.83, "RPBE": 6.71, "optB86b-vdW": 6.85}}, "lowest of these routes": {"r²SCAN": "as an interstitial", "PBEsol": "by Nb vacancies", "RPBE": "as an interstitial", "optB86b-vdW": "as an interstitial"}}}, "notes_on_the_results": {"doubts": ["The route by Nb vacancies has doubts, which its own record lists."]}, "run_times": ["r²SCAN relaxation of the perfect supercell, in our DFT code (162 atoms): 75 s on 16 vCPUs (AMD EPYC).", "r²SCAN single points at the full cutoff, on the fine mesh with a search for lower electronic states, and on the coarse mesh, in our DFT code, 6 runs (162 to 163 atoms): 36 to 57 s each on one H100.", "single points in PBEsol, RPBE, optB86b-vdW, in our DFT code, 4 runs (162 to 163 atoms): 11 to 25 s each on one H100.", "relaxations of a reference crystal or molecule in each functional, in our DFT code, 8 runs (1 to 9 atoms): 4 to 49 s each on 8 vCPUs (AMD EPYC, AMD EPYC 9755).", "a search for single sites' forms with the learned potential PET-OMat-S 1.0, which only proposes structures, 2 runs (162 atoms): 73 to 107 s each on 4 vCPUs (AMD EPYC).", "r²SCAN relaxations of one site, in our DFT code, 2 runs (162 atoms): 314 to 379 s each on 8 vCPUs (AMD EPYC 9755).", "a search for forms and paths with the learned potential PET-OMat-S 1.0, which only proposes structures (163 atoms): 1,199 s on 8 vCPUs (Intel Xeon).", "a stretch of the search for the lowest path, which is many r²SCAN relaxations and elastic bands, in our DFT code (163 atoms): 341 s on one H100."]}